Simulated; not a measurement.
{"material": "amorphous SiO₂/largely crystalline HfO₂ with an oxide layer of 75% Ba and 25% Sc", "family": "dipole layers between amorphous silica and largely crystalline hafnia", "design": {"dopant": "Ba", "codopant": "Sc", "share": 25}, "added_cations_1e14_per_cm2": {"Ba": 5.44, "Sc": 1.81}, "method": "Learned potentials made this structure. NEP89 quenched the two films, and PET-MAD relaxed them, and then, with every mass set to 25 u, melted the middle of the stack at 5000 K, held it at 3200 K for 4.5 ps, cooled it to 1400 K in 9 ps and then to 100 K, and relaxed it. r²SCAN at 500 eV (PAW, Γ point, dipole correction) then relaxed it for up to 12 steps, towards 0.12 eV/Å. Atoms tagged 0 stayed where the potentials put them, and those tagged 2 moved as one body. The undoped stacks' and crystalline oxides' values were calculated beforehand in the DFT code, with the same PAW files. A threshold shift is the vacuum step of a blank, which is the same stack with a layer of HfO₂, less this stack's.", "check_against_measurements": "This method missed its check: for six elements, differences between mean shifts were 0.32 V off, where 0.25 was allowed and predicting no change gives 0.44. That supports a large change's direction, and not its size. The other quantities are unchecked. No measured shift was compared for Ba. Measured with Sc alone, in other stacks: −0.05 V for a whole film of its oxide, with fixed charge taken out (Adachi et al., ECS Transactions 11(4), 157, 2007).", "limits": "There is no silicon channel, gate metal or fixed charge, and the layer was put at the interface by hand. The potentials have no explicit long-range electrostatics. PET-MAD's energies favour large dipoles more than r²SCAN's do, so it probably exaggerates differences between layers. The slab's free faces can set its gap. The melt's height is fixed by an assumed volume for each oxide, which the added thickness mostly repeats.", "note": "This is one small glass. Its step scatters from glass to glass by 0.6 to 1.2 V, depending on the layer, so only the mean of many is a prediction. A state's shares are as the DFT code divides it among the atoms, and another division would give other shares.", "zero_of_the_shifts": "The blank only adds HfO₂ to HfO₂, which should shift nothing, yet its vacuum step lies 0.26 ± 0.05 V from that of the stack with no layer, for an unknown cause. So the zero of these shifts is unsure by about that much, and those from the blank were mostly more negative than the measured ones.", "threshold_shift_of_all_cells_V": {"mean": -1.13, "standard_error": 0.088, "cells": 126, "mean_from_the_stack_with_no_layer": -0.873}, "r2SCAN": {"vacuum_step_hafnia_less_silica_eV": 2.152, "slab_gap_eV": 1.984, "highest_filled_state_shares": {"O": 0.94, "Si": 0.0, "Hf": 0.04, "Ba": 0.02, "Sc": 0.0}, "lowest_empty_state_shares": {"O": 0.72, "Si": 0.25, "Hf": 0.0, "Ba": 0.03, "Sc": 0.0}, "threshold_shift_V": -4.096, "largest_force_left_eV_per_angstrom": 0.934, "dopants": {"Ba": {"effective_coordination_number": 5.02, "oxygen_bond_angstrom": 2.655, "share_of_its_oxygens_on_Si": 0.56, "share_of_its_oxygens_on_Hf": 0.44}, "Sc": {"effective_coordination_number": 5.63, "oxygen_bond_angstrom": 2.158, "share_of_its_oxygens_on_Si": 0.08, "share_of_its_oxygens_on_Hf": 0.92}}, "Si_O_Si_bridges": 45, "oxygens_on_one_Si": 6, "O_O_bonds": 0}, "structure_from_the_learned_potentials": {"cell_angstrom": [10.5, 10.5, 30.0], "elements": "O O O O O Si Si O Si Si Si Si O O O O O O Si O O O Si O Si Si O Si Si O O O O O O Si O O O O Si O O O O Si Si Si O O O Si Si Si O O O O O O O Si O O O Si O O Si Si O O Hf Hf O Hf Hf O Hf O O O O O Hf O O O O Hf O O Hf Hf Hf Hf Hf O Hf O O Hf Hf O O O O O O O O Hf O O Hf O Hf O O O O O Hf O O Hf O O O O O Hf O O O O Hf O Hf O O O Hf O Ba O Ba Ba Ba Ba O O O Ba O O O Sc O O Sc", "tags": "11100010101011010011110001001100010111001110101101010011110111000111000021212112221112111112212111112221211122222222222121111112212221112112122211111111111111111", "positions_angstrom": [[9.444, 8.922, 10.586], [1.509, 7.61, 10.242], [0.426, 9.749, 14.556], [3.056, 2.138, 5.535], [9.836, 2.84, 7.828], [6.588, 8.017, 8.785], [9.374, 7.681, 11.637], [6.633, 6.939, 7.581], [2.882, 8.233, 9.618], [5.746, 5.693, 7.093], [6.124, 3.397, 11.711], [9.728, 3.36, 6.274], [9.031, 0.717, 13.141], [3.588, 1.407, 13.918], [7.892, 8.933, 8.63], [2.505, 2.578, 11.676], [4.562, 0.267, 6.702], [6.863, 2.815, 7.768], [6.391, 6.72, 11.732], [10.331, 3.571, 11.824], [7.67, 2.8, 11.91], [6.38, 7.242, 10.184], [1.737, 2.535, 6.369], [1.404, 1.349, 7.445], [3.181, 6.99, 6.948], [0.933, 6.098, 10.25], [0.522, 5.616, 8.777], [4.098, 9.515, 7.569], [10.378, 0.81, 14.163], [4.517, 9.875, 13.073], [2.936, 9.624, 8.721], [5.341, 8.984, 8.458], [10.031, 4.957, 6.399], [8.267, 0.676, 10.507], [1.696, 6.51, 6.547], [1.173, 3.226, 11.046], [3.797, 8.481, 10.892], [2.559, 8.224, 13.29], [3.284, 7.019, 8.583], [5.412, 4.876, 8.454], [5.184, 0.99, 13.399], [0.625, 2.167, 9.813], [6.36, 5.06, 11.727], [1.871, 3.975, 7.137], [5.218, 2.74, 12.809], [6.883, 3.196, 6.173], [1.01, 8.302, 13.963], [2.396, 2.302, 13.316], [3.531, 8.483, 6.446], [0.97, 7.181, 15.085], [0.426, 2.668, 5.413], [3.988, 8.523, 12.496], [5.512, 3.273, 8.568], [0.095, 1.511, 8.4], [9.942, 6.303, 10.927], [7.89, 7.239, 12.203], [1.765, 4.809, 10.727], [10.381, 7.952, 12.828], [6.562, 4.777, 6.044], [6.411, 0.592, 12.247], [10.105, 1.893, 15.318], [8.76, 9.977, 9.539], [9.449, 0.382, 8.303], [4.343, 6.039, 6.368], [8.344, 2.953, 5.566], [7.892, 1.132, 12.062], [5.745, 3.01, 10.143], [5.16, 7.296, 12.647], [0.892, 5.282, 7.239], [4.426, 1.811, 6.326], [4.299, 2.592, 7.749], [5.72, 2.302, 5.478], [7.252, 1.75, 24.157], [0.164, 2.65, 20.557], [1.999, 0.606, 24.576], [0.262, 7.911, 20.387], [3.752, 1.757, 24.156], [5.357, 9.403, 20.89], [8.907, 0.117, 19.137], [1.996, 5.86, 24.584], [0.249, 3.01, 22.578], [8.999, 8.3, 24.526], [5.51, 4.165, 20.947], [3.728, 6.446, 18.658], [3.761, 2.753, 20.605], [5.504, 0.606, 24.58], [1.885, 1.592, 20.768], [2.028, 6.857, 20.544], [9.016, 9.316, 20.858], [7.242, 2.762, 20.473], [0.305, 6.46, 18.666], [0.247, 5.535, 22.77], [3.747, 7.01, 24.154], [1.928, 0.196, 19.229], [9.0, 9.668, 23.048], [3.736, 2.586, 17.388], [7.316, 7.887, 20.358], [7.213, 4.0, 18.88], [8.989, 5.172, 18.958], [9.066, 6.787, 20.496], [8.997, 5.858, 24.587], [0.248, 1.753, 24.157], [5.501, 9.671, 23.051], [5.528, 1.625, 20.759], [5.499, 5.862, 24.584], [2.023, 9.399, 20.861], [7.14, 9.304, 18.964], [2.104, 4.192, 20.894], [7.252, 0.285, 22.759], [5.499, 3.048, 24.531], [9.0, 3.045, 24.54], [1.998, 9.674, 23.048], [1.996, 8.301, 24.52], [0.248, 8.261, 22.567], [7.25, 7.007, 24.156], [0.248, 0.288, 22.762], [8.999, 4.417, 23.065], [7.259, 3.008, 22.578], [5.495, 8.302, 24.526], [3.668, 9.356, 18.745], [3.75, 8.262, 22.568], [7.393, 6.518, 18.665], [2.026, 5.31, 19.116], [0.333, 3.918, 19.042], [8.967, 1.585, 20.731], [5.509, 0.212, 19.251], [5.521, 6.893, 20.518], [7.254, 8.257, 22.57], [3.748, 5.534, 22.771], [3.903, 3.903, 18.95], [3.753, 0.288, 22.764], [5.499, 4.422, 23.062], [2.001, 3.048, 24.532], [9.411, 4.251, 16.978], [8.976, 4.145, 20.846], [4.87, 3.689, 16.26], [0.247, 7.009, 24.154], [0.171, 1.374, 18.845], [3.765, 7.991, 20.283], [8.998, 0.601, 24.578], [7.244, 1.339, 18.959], [7.251, 5.534, 22.77], [1.996, 4.421, 23.06], [3.751, 3.01, 22.574], [8.718, 4.102, 9.929], [2.108, 3.678, 14.082], [3.443, 5.435, 15.431], [7.302, 2.138, 16.432], [9.529, 8.188, 16.828], [10.269, 4.548, 14.435], [8.883, 10.481, 17.186], [5.92, 0.767, 14.778], [5.132, 1.01, 17.343], [3.851, 9.994, 15.931], [3.661, 1.333, 19.198], [2.153, 1.268, 17.099], [2.059, 4.069, 17.13], [5.575, 5.369, 19.213], [1.097, 1.309, 13.25], [0.289, 9.274, 18.877], [0.455, 2.759, 17.251]]}, "structure_after_r2SCAN": {"cell_angstrom": [10.5, 10.5, 30.0], "elements": "O O O O O Si Si O Si Si Si Si O O O O O O Si O O O Si O Si Si O Si Si O O O O O O Si O O O O Si O O O O Si Si Si O O O Si Si Si O O O O O O O Si O O O Si O O Si Si O O Hf Hf O Hf Hf O Hf O O O O O Hf O O O O Hf O O Hf Hf Hf Hf Hf O Hf O O Hf Hf O O O O O O O O Hf O O Hf O Hf O O O O O Hf O O Hf O O O O O Hf O O O O Hf O Hf O O O Hf O Ba O Ba Ba Ba Ba O O O Ba O O O Sc O O Sc", "tags": "11100010101011010011110001001100010111001110101101010011110111000111000021212112221112111112212111112221211122222222222121111112212221112112122211111111111111111", "positions_angstrom": [[9.418, 8.923, 10.628], [1.501, 7.607, 10.242], [0.532, 9.492, 14.347], [3.056, 2.138, 5.535], [9.836, 2.84, 7.828], [6.588, 8.017, 8.785], [9.306, 7.621, 11.617], [6.633, 6.939, 7.581], [2.886, 8.234, 9.645], [5.746, 5.693, 7.093], [6.065, 3.312, 11.758], [9.728, 3.36, 6.274], [8.98, 0.476, 13.073], [3.593, 0.748, 12.999], [7.892, 8.933, 8.63], [2.474, 2.53, 11.48], [4.562, 0.267, 6.702], [6.863, 2.815, 7.768], [6.42, 6.55, 11.64], [10.292, 3.516, 11.907], [7.588, 2.613, 11.968], [6.381, 7.203, 10.142], [1.737, 2.535, 6.369], [1.404, 1.349, 7.445], [3.181, 6.99, 6.948], [0.853, 6.118, 10.255], [0.522, 5.616, 8.777], [4.098, 9.515, 7.569], [10.44, 0.496, 13.997], [4.884, 9.168, 13.378], [2.936, 9.624, 8.721], [5.341, 8.984, 8.458], [10.031, 4.957, 6.399], [8.168, 0.633, 10.472], [1.696, 6.51, 6.547], [1.106, 3.235, 11.064], [3.812, 8.507, 10.919], [2.562, 7.931, 13.213], [3.284, 7.019, 8.583], [5.412, 4.876, 8.454], [5.152, 0.364, 13.384], [0.525, 2.186, 9.817], [6.6, 4.935, 11.558], [1.871, 3.975, 7.137], [5.107, 2.922, 12.903], [6.883, 3.196, 6.173], [1.021, 7.997, 13.898], [2.484, 1.942, 13.023], [3.531, 8.483, 6.446], [0.98, 6.895, 15.031], [0.426, 2.668, 5.413], [4.015, 8.148, 12.51], [5.512, 3.273, 8.568], [0.095, 1.511, 8.4], [9.797, 6.308, 10.76], [7.818, 7.244, 12.193], [1.65, 4.834, 10.786], [10.398, 7.663, 12.758], [6.562, 4.777, 6.044], [6.316, 0.414, 12.207], [10.188, 1.417, 15.279], [8.758, 9.96, 9.543], [9.449, 0.382, 8.303], [4.343, 6.039, 6.368], [8.344, 2.953, 5.566], [7.815, 0.982, 12.06], [5.745, 2.944, 10.125], [5.043, 6.828, 12.455], [0.892, 5.282, 7.239], [4.426, 1.811, 6.326], [4.299, 2.592, 7.749], [5.72, 2.302, 5.478], [7.361, 0.662, 24.181], [0.361, 1.687, 20.546], [2.108, -0.481, 24.6], [0.347, 6.852, 20.453], [3.86, 0.669, 24.181], [5.526, 8.325, 20.856], [9.057, -0.87, 19.164], [2.105, 4.772, 24.608], [0.357, 1.922, 22.602], [9.108, 7.212, 24.55], [5.639, 3.074, 20.945], [3.856, 5.509, 18.674], [3.831, 1.721, 20.612], [5.612, -0.482, 24.604], [2.02, 0.498, 20.967], [2.143, 5.809, 20.584], [9.091, 8.285, 20.864], [7.365, 1.743, 20.495], [0.389, 5.528, 18.719], [0.355, 4.448, 22.794], [3.855, 5.922, 24.178], [2.043, -0.898, 19.507], [9.108, 8.58, 23.072], [3.969, 1.762, 17.374], [7.394, 6.894, 20.383], [7.358, 2.987, 18.911], [9.092, 4.219, 18.991], [9.132, 5.758, 20.553], [9.105, 4.77, 24.611], [0.357, 0.665, 24.181], [5.609, 8.583, 23.076], [5.564, 0.562, 20.673], [5.607, 4.774, 24.608], [2.139, 8.279, 20.964], [7.293, 8.318, 18.929], [2.141, 3.101, 20.883], [7.36, -0.803, 22.783], [5.607, 1.961, 24.556], [9.108, 1.957, 24.564], [2.107, 8.586, 23.072], [2.104, 7.214, 24.544], [0.357, 7.174, 22.591], [7.358, 5.919, 24.18], [0.357, -0.8, 22.786], [9.107, 3.329, 23.089], [7.367, 1.92, 22.602], [5.604, 7.215, 24.55], [3.757, 8.405, 18.821], [3.858, 7.174, 22.592], [7.491, 5.552, 18.666], [2.133, 4.336, 19.118], [0.444, 2.951, 18.98], [9.177, 0.572, 20.642], [5.624, -0.823, 19.225], [5.638, 5.812, 20.556], [7.362, 7.169, 22.594], [3.857, 4.447, 22.795], [3.958, 2.972, 19.025], [3.861, -0.8, 22.788], [5.608, 3.335, 23.086], [2.109, 1.96, 24.556], [9.487, 3.579, 16.97], [9.118, 3.09, 20.857], [5.224, 3.074, 16.615], [0.356, 5.921, 24.178], [0.544, 0.415, 18.77], [3.902, 6.909, 20.33], [9.106, -0.486, 24.602], [7.357, 0.332, 18.985], [7.36, 4.446, 22.794], [2.105, 3.333, 23.085], [3.859, 1.922, 22.599], [8.686, 3.941, 10.055], [2.378, 3.126, 14.074], [3.829, 4.659, 15.547], [7.519, 1.392, 16.563], [9.563, 7.241, 16.95], [10.538, 4.074, 14.739], [9.081, 9.593, 17.191], [5.706, 0.642, 14.82], [5.248, 0.085, 17.348], [3.68, 9.251, 15.993], [3.562, 0.438, 19.041], [2.451, 0.847, 16.398], [2.207, 3.397, 17.122], [5.686, 4.327, 19.204], [1.049, 1.111, 12.998], [0.403, 8.306, 18.987], [0.738, 1.88, 17.186]]}, "run_times": ["melt and quench of 2 cells with the learned potential PET-MAD, 64 runs (161 atoms): 2,143 to 4,355 s each on 4 vCPUs (AMD EPYC, Intel Xeon).", "r²SCAN relaxation, 127 runs (161 atoms): 105 to 1,159 s each on 16 vCPUs (AMD EPYC, Intel Xeon).", "HSE06 single point, 4 runs (161 atoms): 403 to 1,160 s each on 16 vCPUs (AMD EPYC, Intel Xeon)."]}